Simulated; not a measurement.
{"formula": "Ba3CaP2N6", "space_group": "P-3m1", "property": "Bader charges", "method": {"name": "r²SCAN, with Bader's analysis of the density", "program": "our DFT code", "known_error": "In our tests on over 100 crystals, our DFT code's and VASP's mean charges of an element differed by 0.01 e in the median, and by about 0.3 e at most, in perchlorates, where our DFT code's match a calculation with all the electrons."}, "notes": ["A Bader charge is not an oxidation state: in a salt it's usually smaller, and in an alloy it also counts how the atoms share the space.", "Our own script averages the atoms' charges, and gives any maximum of the density on a bond between two like atoms of a non-metal or metalloid to those atoms."], "values": {"mean_charges_e": {"Ba": 1.5, "Ca": 1.56, "P": 3.12, "N": -2.05}, "mean_basin_volumes_Å3": {"Ba": 26.4, "Ca": 11.9, "P": 7.1, "N": 19.5}}, "structure": {"cell": {"a": 6.016, "c": 7.091}, "sites": [["Ba", "1a", 0, 0, 0], ["Ba", "2d", "1/3", "2/3", 0.2985], ["Ca", "1b", 0, 0, 0.5], ["P", "2d", "1/3", "2/3", 0.7315], ["N", "6i", 0.182, 0.818, 0.7205]], "relaxed_in": "r²SCAN", "starting_structure": "a calculated one from the Alexandria database"}, "ground_state": {"method": "r²SCAN", "program": "our DFT code", "energy_above_hull_meV_per_atom": 61, "magnetic_order": "none"}, "notes_on_the_results": {"notes": ["The remaining notes are on the crystal's structure and ground state.", "At its size, the gap in r²SCAN is typically 20 to 40% too narrow, by our tests, and can be under half the real one."]}, "run_times": {"this_property": ["Our DFT code, r²SCAN single point with Bader charges (12 atoms, 180 k-points): 12 s on 4 vCPUs (AMD EPYC)."]}}